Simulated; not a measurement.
{"material": "amorphous Zn₁O₀.₇₃N₀.₁₈ on monolayer WS₂", "family": "amorphous insulators on monolayer channels", "design": {"channel": "WS2", "host": "Zn", "guest": null, "share": 0.3, "nitrogen": 0.2}, "what": "one periodic stack of amorphous Zn₁O₀.₇₃N₀.₁₈ and monolayer WS₂, with two interfaces", "formula": "W12Zn84H8N16O64S24", "method": "A stack is periodic, with one perfect trigonal prismatic sheet of 12 formula units between the two faces of a film of the insulator. The film was melted and quenched alone by the learned potential PET-MAD, with every mass set to 25 u, and four hydrogens on each face, which extra anions balance (two H₂O in an oxide). Restraints kept it within 21 Å, the anions apart, and each hydrogen on an anion near its face. That potential, with D3's dispersion, laid the sheet on the film and set the stack's height. Then r²SCAN+rVV10 relaxed its atoms for up to about eight steps at Γ, and r²SCAN at one other k-point lined up the sheet and the film's middle by the potentials at their atoms. The insulator's edges are medians over 5 cells of the glass alone, which PET-MAD quenched and r²SCAN relaxed. They are from PBE0 with 1/ε∞ of exact exchange, in one snapshot of PET-MAD's zero-point and 300 K vibrations. The sheet is cut from the 2H crystal, as r²SCAN+rVV10 relaxes that. Its edges are the free sheet's in HSE06, each moved as spin–orbit coupling moves r²SCAN's. The code is our DFT code, but for the crystal, the spin–orbit shifts and the glass's ε∞, which are VASP's.", "check_against_measurements": {"summary": "This method failed its check, against 20 barriers for holes by photoemission on MoS₂ and WS₂ of one or more layers. A change of insulator was 1.31 eV off (root mean square), where 0.5 was allowed and predicting no change gives 1.28. The values were 1.0 eV off, and the worst, one each of TiO₂ and ZnO, 2.5 eV. Three changes of channel on silica were 0.95 eV off, against 0.57. Six conduction edges by internal photoemission were from 0.4 eV too low to 1.4 eV too high. These figures are from before hydrogen was tethered to the anions in the melt. The channel's gap, which the barrier for electrons subtracts, is unchecked, as are the density, the permittivity and the bonds.", "properties": {}}, "caveats": ["The barriers rest on the dipoles of the film's faces, which the potential and the assumed amount of hydrogen set, and the standard errors leave that out. The potential feels no long-range field, and nothing keeps a film unpolarised. So a stack's barriers are for the film's middle, between faces whose own can differ by 2 eV. An insulator that is grown on a sheet may meet it quite differently, and its screening of the sheet's gap isn't included.", "A stack has a gap if r²SCAN gives it over 0.3 eV at its one k-point. The others are averaged in, and the mean is unsound if they are the majority.", "By our own rule, a cell is partly crystallised if its cations' strongest Bragg peak is over half a perfect crystal's. Glassy ones have 0.15 to 0.4 of it, and some lie between.", "The hybrid's gaps of these glasses can miss those of real films by about 2 eV either way. Silica's is 9.9 eV against a measured 8.9 (Afanas'ev and Stesmans, 2000).", "The quick quench leaves defects in some films, such as molecules of water, or silicon with under four anions."], "this_stack": {"electron_barrier_ev": 0.122, "hole_barrier_ev": -0.055, "r2scan_gap_at_one_k_point_ev": 0.922}, "mean_of_all_stacks": {"electron_barrier_ev": 0.245, "hole_barrier_ev": -0.177, "percent_with_a_gap": 100.0}, "partly_crystallised": false, "strongest_bragg_peak_of_the_cations": 0.118, "closest_pair_across_without_hydrogen": {"atoms": "S–Zn", "angstrom": 2.41}, "hydrogens_on_no_anion": 0, "oxygens_with_two_or_more_hydrogens": 0, "quench_ps": 15.6, "structure_from_learned_potential": {"lattice_angstrom": [[10.97, 0.0, 0.0], [-5.485, 9.5, 0.0], [0.0, 0.0, 27.856]], "sites_fractional": [["W", 0.1235, 0.6607, 0.0552], ["S", 0.7892, 0.3276, 0.998], ["S", 0.7897, 0.3266, 0.1104], ["W", 0.2901, 0.995, 0.0554], ["S", 0.9565, 0.6608, 0.9996], ["S", 0.9555, 0.6592, 0.11], ["W", 0.1225, 0.1619, 0.0549], ["S", 0.7892, 0.8266, 0.9996], ["S", 0.7898, 0.8293, 0.1112], ["W", 0.2898, 0.4932, 0.0558], ["S", 0.9568, 0.1603, 0.998], ["S", 0.956, 0.1619, 0.1109], ["W", 0.4567, 0.829, 0.0562], ["S", 0.1251, 0.4951, 0.9987], ["S", 0.1201, 0.4911, 0.1103], ["W", 0.456, 0.3268, 0.0553], ["S", 0.1228, 0.9938, 0.9991], ["S", 0.1209, 0.9956, 0.1107], ["W", 0.6241, 0.6611, 0.0562], ["S", 0.2899, 0.3275, 0.9993], ["S", 0.2901, 0.3271, 0.1114], ["W", 0.7898, 0.995, 0.0548], ["S", 0.4574, 0.6625, 0.0011], ["S", 0.4567, 0.661, 0.112], ["W", 0.6226, 0.1602, 0.0545], ["S", 0.2901, 0.828, 0.9994], ["S", 0.288, 0.8284, 0.1115], ["W", 0.7885, 0.4926, 0.0549], ["S", 0.4552, 0.1603, 0.9987], ["S", 0.4577, 0.1617, 0.1112], ["W", 0.9556, 0.8275, 0.0552], ["S", 0.6222, 0.4945, 0.9992], ["S", 0.6234, 0.4936, 0.1116], ["W", 0.9553, 0.3261, 0.054], ["S", 0.6217, 0.9927, 0.9988], ["S", 0.6246, 0.9961, 0.1115], ["Zn", 0.0862, 0.4365, 0.1987], ["Zn", 0.4107, 0.9408, 0.5247], ["Zn", 0.4801, 0.7557, 0.59], ["O", 0.5385, 0.2598, 0.7738], ["O", 0.3267, 0.3037, 0.5904], ["O", 0.2285, 0.6426, 0.4129], ["Zn", 0.2632, 0.478, 0.3683], ["Zn", 0.4955, 0.4193, 0.3581], ["Zn", 0.619, 0.055, 0.32], ["Zn", 0.3684, 0.2149, 0.8106], ["N", 0.2705, 0.7491, 0.5182], ["Zn", 0.0268, 0.583, 0.832], ["Zn", 0.3886, 0.4607, 0.7472], ["N", 0.8, 0.0664, 0.3241], ["Zn", 0.6452, 0.6786, 0.7977], ["O", 0.8282, 0.9202, 0.4929], ["O", 0.1932, 0.7888, 0.7344], ["Zn", 0.1616, 0.6476, 0.5736], ["O", 0.6596, 0.4507, 0.5944], ["Zn", 0.8749, 0.0576, 0.6566], ["Zn", 0.9752, 0.0835, 0.4623], ["O", 0.7586, 0.5838, 0.5011], ["Zn", 0.4552, 0.2318, 0.2812], ["O", 0.3785, 0.2285, 0.2178], ["O", 0.0579, 0.359, 0.3627], ["O", 0.4607, 0.0705, 0.6808], ["Zn", 0.4991, 0.7418, 0.6866], ["Zn", 0.9928, 0.7269, 0.7335], ["O", 0.9612, 0.5156, 0.4563], ["O", 0.9049, 0.2061, 0.4453], ["Zn", 0.441, 0.4332, 0.64], ["O", 0.8395, 0.865, 0.8842], ["O", 0.6018, 0.7226, 0.2435], ["Zn", 0.0272, 0.9477, 0.1918], ["Zn", 0.8155, 0.4766, 0.5456], ["Zn", 0.9846, 0.0211, 0.7709], ["Zn", 0.3658, 0.0586, 0.6221], ["N", 0.5286, 0.704, 0.4507], ["Zn", 0.027, 0.5026, 0.3929], ["Zn", 0.4994, 0.2716, 0.4451], ["Zn", 0.8601, 0.386, 0.7388], ["Zn", 0.6667, 0.1821, 0.6775], ["Zn", 0.183, 0.017, 0.4573], ["O", 0.391, 0.9758, 0.8171], ["O", 0.7902, 0.1737, 0.633], ["O", 0.3364, 0.5791, 0.7133], ["Zn", 0.8255, 0.9564, 0.5637], ["O", 0.8952, 0.7082, 0.6769], ["O", 0.2225, 0.6283, 0.8201], ["O", 0.3741, 0.3146, 0.6957], ["O", 0.4916, 0.8782, 0.7402], ["Zn", 0.8061, 0.8072, 0.2484], ["Zn", 0.2826, 0.3242, 0.4663], ["O", 0.1709, 0.0046, 0.6226], ["N", 0.6937, 0.5226, 0.3825], ["O", 0.174, 0.07, 0.7969], ["O", 0.4843, 0.6101, 0.5513], ["O", 0.5604, 0.6299, 0.6419], ["Zn", 0.849, 0.6278, 0.3335], ["O", 0.6799, 0.5621, 0.8441], ["Zn", 0.0602, 0.444, 0.2991], ["Zn", 0.8192, 0.2095, 0.8174], ["O", 0.27, 0.1088, 0.3176], ["N", 0.9077, 0.8159, 0.3152], ["N", 0.0197, 0.1039, 0.705], ["Zn", 0.5148, 0.0764, 0.7569], ["Zn", 0.2525, 0.8444, 0.201], ["Zn", 0.1935, 0.9044, 0.7961], ["N", 0.331, 0.3651, 0.3969], ["Zn", 0.0055, 0.3791, 0.4899], ["O", 0.1261, 0.6413, 0.2128], ["O", 0.6321, 0.927, 0.5631], ["Zn", 0.2896, 0.4453, 0.5586], ["O", 0.6073, 0.5738, 0.7385], ["O", 0.6634, 0.2605, 0.422], ["O", 0.7297, 0.3839, 0.6907], ["Zn", 0.7816, 0.5036, 0.4411], ["O", 0.4826, 0.1099, 0.5665], ["Zn", 0.7087, 0.9126, 0.8531], ["Zn", 0.9012, 0.1785, 0.3765], ["O", 0.9785, 0.1231, 0.5911], ["Zn", 0.2678, 0.7401, 0.3462], ["Zn", 0.4113, 0.8112, 0.8053], ["O", 0.7869, 0.8874, 0.7876], ["Zn", 0.7891, 0.893, 0.3328], ["Zn", 0.5298, 0.1023, 0.8652], ["N", 0.4624, 0.3611, 0.4941], ["O", 0.4618, 0.429, 0.2904], ["Zn", 0.6309, 0.8728, 0.4901], ["O", 0.9829, 0.2009, 0.7983], ["O", 0.1867, 0.9587, 0.2254], ["N", 0.6935, 0.0809, 0.8667], ["O", 0.4176, 0.851, 0.2283], ["O", 0.3574, 0.0798, 0.4258], ["Zn", 0.9478, 0.6245, 0.2085], ["O", 0.151, 0.826, 0.3471], ["Zn", 0.0316, 0.2745, 0.7241], ["Zn", 0.5203, 0.0405, 0.4182], ["N", 0.4625, 0.9275, 0.3608], ["O", 0.8574, 0.4077, 0.8093], ["Zn", 0.6754, 0.3896, 0.8234], ["Zn", 0.2102, 0.1894, 0.3672], ["Zn", 0.8723, 0.7195, 0.859], ["Zn", 0.7125, 0.3462, 0.3549], ["N", 0.2771, 0.5925, 0.3108], ["O", 0.7295, 0.1555, 0.7471], ["O", 0.0377, 0.8174, 0.4538], ["Zn", 0.4954, 0.3034, 0.5549], ["Zn", 0.7238, 0.7133, 0.6892], ["O", 0.9971, 0.74, 0.8019], ["O", 0.1474, 0.1316, 0.5008], ["Zn", 0.891, 0.7835, 0.5022], ["N", 0.6183, 0.2255, 0.3008], ["Zn", 0.3065, 0.6504, 0.2437], ["Zn", 0.3465, 0.8642, 0.69], ["O", 0.1459, 0.4637, 0.5969], ["N", 0.9515, 0.327, 0.2456], ["O", 0.5744, 0.017, 0.4807], ["O", 0.773, 0.4517, 0.2142], ["Zn", 0.5703, 0.3818, 0.7202], ["O", 0.2834, 0.4903, 0.2062], ["Zn", 0.9578, 0.2949, 0.5888], ["N", 0.3547, 0.3977, 0.8138], ["O", 0.9132, 0.4944, 0.3368], ["Zn", 0.1953, 0.1471, 0.6793], ["N", 0.8349, 0.3085, 0.5373], ["Zn", 0.3461, 0.5602, 0.8455], ["Zn", 0.132, 0.7092, 0.4664], ["Zn", 0.3312, 0.6373, 0.4751], ["Zn", 0.1512, 0.1306, 0.5711], ["O", 0.8841, 0.7496, 0.1977], ["Zn", 0.8268, 0.518, 0.6414], ["O", 0.3385, 0.7437, 0.6354], ["O", 0.9792, 0.6208, 0.5939], ["O", 0.5259, 0.7402, 0.8329], ["Zn", 0.7727, 0.3132, 0.257], ["N", 0.0434, 0.4493, 0.7133], ["Zn", 0.4972, 0.7924, 0.3926], ["O", 0.9224, 0.0063, 0.2289], ["Zn", 0.665, 0.6316, 0.5826], ["Zn", 0.1873, 0.6003, 0.7513], ["Zn", 0.4949, 0.4351, 0.8754], ["Zn", 0.1862, 0.5288, 0.6622], ["O", 0.8533, 0.796, 0.5756], ["Zn", 0.0117, 0.8578, 0.3822], ["Zn", 0.3427, 0.3752, 0.2306], ["Zn", 0.1639, 0.2782, 0.8153], ["O", 0.0541, 0.0457, 0.4028], ["O", 0.6013, 0.734, 0.3491], ["O", 0.5076, 0.2634, 0.8689], ["Zn", 0.9065, 0.142, 0.2636], ["Zn", 0.3306, 0.004, 0.3573], ["Zn", 0.705, 0.9647, 0.7437], ["Zn", 0.5541, 0.5616, 0.4917], ["Zn", 0.6781, 0.1296, 0.5723], ["Zn", 0.744, 0.2071, 0.4771], ["Zn", 0.4759, 0.6165, 0.2978], ["O", 0.3781, 0.4945, 0.9065], ["O", 0.2026, 0.4354, 0.4955], ["Zn", 0.6277, 0.645, 0.4058], ["O", 0.7084, 0.8827, 0.6815], ["O", 0.9781, 0.6418, 0.8905], ["Zn", 0.1076, 0.923, 0.2898], ["Zn", 0.0045, 0.8099, 0.6165], ["H", 0.6943, 0.4688, 0.2145], ["H", 0.2999, 0.1296, 0.2165], ["H", 0.5732, 0.677, 0.2127], ["H", 0.4979, 0.8723, 0.2086], ["H", 0.837, 0.8638, 0.9189], ["H", 0.9402, 0.5827, 0.9182], ["H", 0.7424, 0.1187, 0.899], ["H", 0.4183, 0.563, 0.932]]}, "structure_after_r2scan": {"lattice_angstrom": [[10.97, 0.0, 0.0], [-5.485, 9.5, 0.0], [0.0, 0.0, 27.856]], "sites_fractional": [["W", 0.0678, 0.65, 0.053], ["S", 0.7346, 0.3172, 0.9964], ["S", 0.7344, 0.3153, 0.1096], ["W", 0.2358, 0.9849, 0.0527], ["S", 0.9004, 0.6496, 0.9971], ["S", 0.9016, 0.649, 0.1091], ["W", 0.068, 0.152, 0.0528], ["S", 0.7331, 0.8158, 0.9973], ["S", 0.7351, 0.8172, 0.1102], ["W", 0.2359, 0.4836, 0.0534], ["S", 0.9007, 0.1497, 0.9963], ["S", 0.9013, 0.1506, 0.1097], ["W", 0.4023, 0.818, 0.0537], ["S", 0.0687, 0.4835, 0.9968], ["S", 0.0674, 0.4812, 0.1092], ["W", 0.4008, 0.3162, 0.0533], ["S", 0.0672, 0.9835, 0.9968], ["S", 0.0676, 0.9848, 0.1083], ["W", 0.5677, 0.6503, 0.0539], ["S", 0.2354, 0.3178, 0.9965], ["S", 0.2346, 0.3166, 0.1098], ["W", 0.7349, 0.9836, 0.0533], ["S", 0.4017, 0.6522, 0.9979], ["S", 0.4014, 0.651, 0.1102], ["W", 0.568, 0.1504, 0.0529], ["S", 0.2351, 0.817, 0.9968], ["S", 0.235, 0.8189, 0.1092], ["W", 0.7349, 0.4827, 0.0536], ["S", 0.4014, 0.1507, 0.9963], ["S", 0.4018, 0.15, 0.1095], ["W", 0.8999, 0.8155, 0.0534], ["S", 0.5687, 0.4835, 0.9977], ["S", 0.5677, 0.4827, 0.1103], ["W", 0.9004, 0.3156, 0.0528], ["S", 0.5679, 0.9833, 0.9968], ["S", 0.5693, 0.985, 0.1098], ["Zn", 0.0877, 0.4445, 0.1993], ["Zn", 0.4244, 0.9531, 0.5235], ["Zn", 0.4611, 0.7632, 0.5755], ["O", 0.553, 0.2534, 0.7762], ["O", 0.3375, 0.3018, 0.5907], ["O", 0.2405, 0.6605, 0.4153], ["Zn", 0.2745, 0.4732, 0.3623], ["Zn", 0.5119, 0.4266, 0.3576], ["Zn", 0.6312, 0.0654, 0.321], ["Zn", 0.3819, 0.2086, 0.8123], ["N", 0.2952, 0.7536, 0.5228], ["Zn", 0.0437, 0.5778, 0.8329], ["Zn", 0.4056, 0.4617, 0.748], ["N", 0.8124, 0.0771, 0.3255], ["Zn", 0.6603, 0.6756, 0.8004], ["O", 0.8392, 0.9211, 0.493], ["O", 0.211, 0.7876, 0.736], ["Zn", 0.1661, 0.6433, 0.5745], ["O", 0.671, 0.4497, 0.594], ["Zn", 0.8844, 0.052, 0.6567], ["Zn", 0.9873, 0.0869, 0.4638], ["O", 0.771, 0.5886, 0.5014], ["Zn", 0.4608, 0.2391, 0.2797], ["O", 0.3815, 0.2417, 0.2168], ["O", 0.0693, 0.368, 0.3634], ["O", 0.4748, 0.0684, 0.6814], ["Zn", 0.5116, 0.7306, 0.6756], ["Zn", 0.0109, 0.7206, 0.7342], ["O", 0.9764, 0.5224, 0.4583], ["O", 0.9185, 0.2109, 0.4472], ["Zn", 0.4571, 0.4184, 0.6409], ["O", 0.859, 0.8606, 0.8844], ["O", 0.5987, 0.7315, 0.2417], ["Zn", 0.0191, 0.9523, 0.1932], ["Zn", 0.8252, 0.4781, 0.5456], ["Zn", 0.9971, 0.0167, 0.7715], ["Zn", 0.379, 0.0599, 0.6235], ["N", 0.5411, 0.7104, 0.4508], ["Zn", 0.044, 0.5119, 0.395], ["Zn", 0.5142, 0.2827, 0.4432], ["Zn", 0.8757, 0.3845, 0.7392], ["Zn", 0.6802, 0.1791, 0.6787], ["Zn", 0.1995, 0.0252, 0.4579], ["O", 0.4035, 0.9714, 0.8213], ["O", 0.8019, 0.1711, 0.6336], ["O", 0.356, 0.5817, 0.7133], ["Zn", 0.8317, 0.9553, 0.5639], ["O", 0.909, 0.705, 0.679], ["O", 0.2396, 0.6244, 0.8219], ["O", 0.3859, 0.3065, 0.6983], ["O", 0.5061, 0.8817, 0.7443], ["Zn", 0.8024, 0.8102, 0.2497], ["Zn", 0.2943, 0.3298, 0.4655], ["O", 0.1833, 0.0032, 0.6233], ["N", 0.7099, 0.5329, 0.3828], ["O", 0.1879, 0.0657, 0.7981], ["O", 0.4967, 0.6139, 0.5542], ["O", 0.581, 0.6108, 0.6467], ["Zn", 0.8649, 0.6385, 0.3336], ["O", 0.6983, 0.5589, 0.8464], ["Zn", 0.0635, 0.4527, 0.3], ["Zn", 0.8331, 0.2043, 0.8164], ["O", 0.2769, 0.1141, 0.3156], ["N", 0.9144, 0.8221, 0.3124], ["N", 0.0288, 0.0978, 0.7056], ["Zn", 0.5306, 0.0724, 0.7593], ["Zn", 0.243, 0.8486, 0.2008], ["Zn", 0.2101, 0.9008, 0.7973], ["N", 0.3438, 0.3692, 0.3956], ["Zn", 0.0182, 0.3827, 0.4917], ["O", 0.1222, 0.6464, 0.2111], ["O", 0.6415, 0.9328, 0.5616], ["Zn", 0.3037, 0.4453, 0.5593], ["O", 0.6221, 0.5649, 0.7431], ["O", 0.677, 0.2669, 0.4217], ["O", 0.7433, 0.3815, 0.6917], ["Zn", 0.7991, 0.5134, 0.4415], ["O", 0.4944, 0.1158, 0.5669], ["Zn", 0.7278, 0.9116, 0.8536], ["Zn", 0.9139, 0.1867, 0.3786], ["O", 0.9877, 0.1208, 0.5913], ["Zn", 0.2785, 0.7465, 0.3475], ["Zn", 0.4282, 0.8094, 0.8085], ["O", 0.7992, 0.8829, 0.7883], ["Zn", 0.8035, 0.9034, 0.3343], ["Zn", 0.5477, 0.1015, 0.8661], ["N", 0.4743, 0.3677, 0.4934], ["O", 0.4703, 0.4402, 0.29], ["Zn", 0.6448, 0.8814, 0.4891], ["O", 0.998, 0.1951, 0.8], ["O", 0.1841, 0.9698, 0.2232], ["N", 0.7107, 0.0784, 0.8678], ["O", 0.4101, 0.8548, 0.2242], ["O", 0.3699, 0.0894, 0.4238], ["Zn", 0.9415, 0.6258, 0.211], ["O", 0.1596, 0.8328, 0.3461], ["Zn", 0.0433, 0.2703, 0.7244], ["Zn", 0.533, 0.051, 0.4166], ["N", 0.4707, 0.9327, 0.36], ["O", 0.8726, 0.404, 0.8104], ["Zn", 0.6915, 0.3868, 0.8242], ["Zn", 0.2201, 0.1908, 0.3677], ["Zn", 0.8915, 0.7137, 0.8598], ["Zn", 0.7255, 0.3562, 0.3554], ["N", 0.2823, 0.5978, 0.3099], ["O", 0.7472, 0.1528, 0.7473], ["O", 0.056, 0.8252, 0.4568], ["Zn", 0.5063, 0.3053, 0.5534], ["Zn", 0.7371, 0.707, 0.6942], ["O", 0.0144, 0.734, 0.8033], ["O", 0.1601, 0.1363, 0.5015], ["Zn", 0.9053, 0.7872, 0.5045], ["N", 0.6224, 0.2335, 0.3019], ["Zn", 0.3101, 0.6576, 0.243], ["Zn", 0.3679, 0.8622, 0.6922], ["O", 0.158, 0.4633, 0.5976], ["N", 0.954, 0.3349, 0.2459], ["O", 0.5847, 0.0228, 0.4789], ["O", 0.7656, 0.4519, 0.2128], ["Zn", 0.5823, 0.3739, 0.722], ["O", 0.2841, 0.4974, 0.2033], ["Zn", 0.9691, 0.2938, 0.5899], ["N", 0.3703, 0.3946, 0.8157], ["O", 0.9278, 0.5038, 0.338], ["Zn", 0.2064, 0.1426, 0.6807], ["N", 0.8476, 0.3113, 0.5381], ["Zn", 0.3607, 0.555, 0.8474], ["Zn", 0.1499, 0.7168, 0.4691], ["Zn", 0.3427, 0.6373, 0.4732], ["Zn", 0.1613, 0.1293, 0.572], ["O", 0.8803, 0.7527, 0.1979], ["Zn", 0.8348, 0.5164, 0.6418], ["O", 0.3581, 0.7444, 0.6364], ["O", 0.9887, 0.6216, 0.5944], ["O", 0.5421, 0.7371, 0.8364], ["Zn", 0.7752, 0.3192, 0.2574], ["N", 0.0608, 0.4489, 0.7149], ["Zn", 0.5092, 0.8012, 0.3934], ["O", 0.9049, 0.0083, 0.2249], ["Zn", 0.6753, 0.6353, 0.5853], ["Zn", 0.2083, 0.6, 0.7524], ["Zn", 0.5102, 0.4318, 0.8751], ["Zn", 0.2018, 0.5251, 0.6631], ["O", 0.8645, 0.7982, 0.5769], ["Zn", 0.0258, 0.8615, 0.3844], ["Zn", 0.3477, 0.3897, 0.233], ["Zn", 0.1793, 0.274, 0.8159], ["O", 0.0627, 0.0476, 0.4029], ["O", 0.6134, 0.7433, 0.3497], ["O", 0.5223, 0.2604, 0.8717], ["Zn", 0.9083, 0.1487, 0.2634], ["Zn", 0.3425, 0.0123, 0.355], ["Zn", 0.7126, 0.955, 0.7431], ["Zn", 0.5676, 0.5692, 0.4935], ["Zn", 0.6904, 0.1341, 0.5728], ["Zn", 0.7552, 0.2127, 0.4776], ["Zn", 0.4861, 0.6297, 0.299], ["O", 0.4192, 0.5149, 0.9112], ["O", 0.216, 0.441, 0.4961], ["Zn", 0.6399, 0.6518, 0.4064], ["O", 0.7171, 0.8738, 0.6812], ["O", 0.9915, 0.6293, 0.8938], ["Zn", 0.1137, 0.9305, 0.29], ["Zn", 0.0144, 0.8104, 0.6186], ["H", 0.6885, 0.4701, 0.2162], ["H", 0.3017, 0.1438, 0.2151], ["H", 0.5714, 0.6781, 0.2123], ["H", 0.4977, 0.8841, 0.2079], ["H", 0.8772, 0.878, 0.9182], ["H", 0.9281, 0.5502, 0.9132], ["H", 0.7642, 0.1214, 0.8989], ["H", 0.4914, 0.6077, 0.9211]]}, "definitions": "The barrier for holes is the channel's valence edge less the insulator's, and that for electrons is the insulator's conduction edge less the channel's. By our own rule, the glass's valence edge passes over one filled level for every 20 anions, which in oxides usually puts it 0.2 to 0.7 eV under the highest, and with nitrogen can put it further. Its conduction edge passes over up to as many empty levels that are spread over fewer than ten atoms.", "run_times": ["r²SCAN and HSE06 on the channel in our DFT code, 2 runs (3 to 12 atoms): 22 to 28 s each on 16 vCPUs (AMD EPYC, Intel Xeon).", "melt, quench and vibrations of the glass with PET-MAD, 6 runs (147 atoms): 2,649 to 4,424 s each on 4 vCPUs (AMD EPYC).", "r²SCAN relaxation of the glass in our DFT code, with no result: 371 s on 16 vCPUs (AMD EPYC).", "r²SCAN relaxation of the glass in our DFT code, 5 runs (147 atoms): 238 to 810 s each on 16 vCPUs (AMD EPYC, Intel Xeon).", "levels of the glass in our DFT code, once with HSE06 and twice with dielectric-dependent PBE0, 5 runs (147 atoms): 733 to 990 s each on 16 vCPUs (AMD EPYC).", "melt and quench of the film with PET-MAD, 16 runs (172 atoms): 2,183 to 4,288 s each on 4 vCPUs (AMD EPYC).", "relaxation of the sheet on the film with PET-MAD and D3, 16 runs (208 atoms): 386 to 976 s each on 4 vCPUs (AMD EPYC, Intel Xeon).", "r²SCAN+rVV10 relaxation of the stack in our DFT code, 16 runs (208 atoms): 102 to 219 s each on 16 vCPUs (AMD EPYC, Intel Xeon)."]}